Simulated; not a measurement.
{"formula": "ScRh6P4", "space_group": "P-6", "property": "dilute substitutional solute", "of": {"solute": "Y"}, "method": {"name": "r²SCAN supercell, relaxed in a fixed cell and corrected for its strain", "program": "dft", "known_error": "In pure non-magnetic metals, plain r²SCAN missed 22 measured heats of solution by 0.13 eV on average and up to 0.5, 32 changes of volume by 0.6 Å³ and up to 3.8, with transition metals' the worst, and 18 bindings with a vacancy by 0.07 eV and up to 0.2, and all three heats at saturation were 0.3 to 0.7 eV too high; no compound was checked."}, "notes": ["One atom of Y took the place of one of Sc or Rh or P in a supercell of 66 atoms that repeats every 10.1 Å, and the atoms were relaxed in the fixed cell. Each of five unlike sites was calculated.", "An element's sites are numbered in the order in which the structure lists them."], "caution": "The crystal's structure or ground state is in some doubt; see the notes after the results.", "structure": {"cell": {"a": 6.949, "c": 3.683}, "sites": [["Sc", "1a", 0, 0, 0], ["Rh", "3j", 0.4947, 0.066, 0], ["Rh", "3k", 0.1738, 0.7842, 0.5], ["P", "1c", "1/3", "2/3", 0], ["P", "3k", 0.3649, 0.1703, 0.5]], "relaxed_in": "r²SCAN", "starting_structure": "a calculated one from the Materials Project"}, "values": {"replaces": "Sc", "heat_of_solution_from_its_element_eV": -3.09, "chemical_potential_of_the_replaced_atom_for_that_heat_from_its_element_eV": -2.75, "heat_of_solution_at_saturation_eV": 0.02, "change_of_volume_Å3_per_solute_atom": 2.8}, "ground_state": {"method": "r²SCAN", "program": "dft", "energy_above_hull_meV_per_atom": 46, "magnetic_order": "none"}, "notes_on_the_results": {"notes": ["Its heat of solution on Sc is −3.09 eV, counted from hcp Y (space group P6_3/mmc, ferromagnetic in r²SCAN, unlike the real metal; the moments lower that metal by about 40 meV per Y atom), so dissolving it gives off heat. By these energies the host lies above a mixture of other phases, and so can't grow in equilibrium. The conditions that those would set stand in for its growth, and of them the one that favours the solute most is taken, with a chemical potential, counted from the element at 0 K, of −2.75 eV for Sc, in equilibrium with solid Rh₂P from the Materials Project, solid ScP from the Materials Project and solid RhP₂ from the Materials Project. The heat would be −0.64 eV on Rh1, 1.12 eV on Rh2, 1.35 eV on P2 and 1.36 eV on P1, in the growth that favours each. So those differences needn't be site preferences. The Y prefers the site of Sc to that of Rh1 by 2.45 eV where the host is grown poorest in Sc or Rh, and the site of Sc to that of Rh1 by 2.30 eV where it is poorest in P. At saturation the heat on Sc is 0.02 eV, with chemical potentials, counted from the elements at 0 K, of −2.82 eV for Y and −2.46 eV for Sc, in equilibrium with solid ScP from the Materials Project and solid YP from the Materials Project. With little or no cost even then, it may dissolve far beyond the dilute limit, or form a compound that isn't listed. The host lies 46 meV per atom above its competing phases of other formulas, and is taken as level with them for the chemical potentials, which is a convention: setting them by the host and some of those phases could move a heat by many times that much.", "With the Y on Sc, relaxing moves the nearest atoms: 6 P by 0.05 Å outwards; 9 Rh by 0.02 Å outwards on average. The Y stays on the site, and as nearest neighbours has 6 P at 2.92 Å and 9 Rh at 3.01 to 3.23 Å. By the cell's stress and the host's bulk modulus, each atom of Y would swell the crystal by 2.8 Å³, or 20% of a mean atom's volume. This state has no moments, and no run started with one on the solute.", "On Rh1 the Y would change the volume by +13.6 Å³, and has 5 P at 2.67 to 2.76 Å and 6 Rh at 2.71 to 2.95 Å. On Rh2 it would change the volume by +16.3 Å³, and has 4 P at 2.54 to 2.66 Å and 6 Rh at 2.80 to 2.93 Å. On P2 it would change the volume by +15.6 Å³, ends 0.51 Å off the site, and has 6 Rh at 2.55 to 2.72 Å and 2 P at 2.83 Å. On P1 it would change the volume by +18.4 Å³, ends 0.58 Å off the site, and has 9 Rh at 2.58 to 2.96 Å.", "No site between the atoms was calculated. Each cell was relaxed again after the Y had been pushed 0.3 Å off its place, so that no symmetry could hold it. That lowered the cell's energy by 0.07 eV for the lone Y on P1, and the results above are for that form. A lower form may still have been missed. Zero-point motion and the entropy of vibrations are left out.", "The remaining notes are on the crystal's structure and ground state.", "Learned potentials relaxed some other structures of this formula and put them higher, and DFT didn't calculate them, so one may still be lower."]}, "run_times": {"this_property": ["Choice of a supercell: 2 s on 16 vCPUs (AMD EPYC).", "r²SCAN single point, 15 runs: from 22 s (11 atoms, 972 k-points) to 8.6 min (66 atoms, 162 k-points) on 16 vCPUs, summing to 47 min.", "r²SCAN relaxation in a fixed cell, 16 runs (66 atoms, 3×3×3 k-mesh): from 89 s (5 steps) to 4.5 min (8 steps) on 16 vCPUs (Intel Xeon), summing to 46 min.", "Together these used 25 vCPU-hours.", "Its runs, timed or not, include those on the perfect crystal, but not any shared ones behind its elements' energies and its competing phases."]}}